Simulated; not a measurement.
{"formula": "Ca2NiAu3Ga4", "space_group": "P-4m2", "property": "plasma frequency and Fermi velocity", "method": {"name": "r²SCAN", "program": "The DFT code and BoltzTraP2 26.3.1", "known_error": "In our tests on 28 metals, its plasma frequencies missed the measured ones by 13% in the median and were mostly too high, most of all in the magnets Fe and FeSn, at 1.7 and 2.6 times the measured."}, "notes": ["BoltzTraP2 interpolated the bands from 693 irreducible k-points. The sums over the Fermi surface are at 300 K, without spin–orbit coupling. The plasma frequency is Drude's, unscreened. All electrons are taken to have one mean free path λ, which isn't calculated. Correlations that make electrons heavier are left out."], "values": {"plasma_frequency_eV": 5.09, "rms_fermi_velocity_1e5_m_per_s": 6.65, "resistivity_times_mean_free_path_1e-16_ohm_m2": 13.1, "lowest_plasma_frequency_eV": 2.62, "highest_plasma_frequency_eV": 5.95, "resistivity_times_mean_free_path_along_best_axis_1e-16_ohm_m2": 9.63, "resistivity_times_mean_free_path_along_worst_axis_1e-16_ohm_m2": 47.6}, "structure": {"cell": {"a": 4.207, "c": 10.883}, "sites": [["Ca", "2g", 0, 0.5, 0.2434], ["Ni", "1a", 0, 0, 0], ["Au", "1b", 0.5, 0.5, 0], ["Au", "2g", 0, 0.5, 0.644], ["Ga", "1c", 0.5, 0.5, 0.5], ["Ga", "1d", 0, 0, 0.5], ["Ga", "2g", 0, 0.5, 0.877]], "relaxed_in": "r²SCAN", "starting_structure": "a calculated one from the Alexandria database"}, "ground_state": {"method": "r²SCAN", "program": "dft", "energy_above_hull_meV_per_atom": 69, "magnetic_order": "none"}, "notes_on_the_results": {"notes": ["The plasma frequency is 5.95 eV in the ab plane and 2.62 along c, with a root mean square of 5.09. On their own k-mesh, these sums have 0.43 states per eV and atom at the Fermi level.", "The resistivity times λ is 9.63 × 10⁻¹⁶ Ω m² in the ab plane and 47.6 along c, with a harmonic mean of 13.1."]}, "run_times": {"this_property": ["r²SCAN single point with band energies (10 atoms, 256 k-points, bands at 50 k-points): 29 s on 4 vCPUs (AMD EPYC).", "r²SCAN single point with band energies, 6 runs (10 atoms, 256 k-points): from 14 s (bands at 115 k-points) to 37 s (bands at 320 k-points) on 16 vCPUs (AMD EPYC), summing to 2.5 min.", "BoltzTraP2, band interpolation and Boltzmann transport, 4 runs (10 atoms): from 11 s (9 bands, 50 irreducible k-points) to 17 s (10 bands, 693 irreducible k-points) on 4 vCPUs (AMD EPYC), summing to 58 s.", "Together these used 47 vCPU-minutes."]}}